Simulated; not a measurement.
{"subject": "A step of wet etching: the Si–Si bond of Si(OH)₃–SiH₃, attacked in water by OH⁻, with 1 further water molecule", "context": "The cluster is a free molecule that stands for one site of silicon, with no lattice to hold it. The etchant is met in TMAH, KOH and ammonia baths. Clusters and etchants are crossed systematically, so this needn't be a workable etch, and one step's rate isn't a film's etch rate.", "cluster_smiles": "O[Si:1](O)(O)[SiH3:2]", "etchant_smiles": "[OH-:3]", "numbered_atoms": "1 is the centre, 2 leaves it, and 3 or an atom like it attacks. Protons on N, O, S and halogens are free to move, so the names are of the starting forms.", "total_charge": -1, "method": {"search": "A learned potential (OrbMol-v2), with a correction for the solvent that we fitted to DFT, searched at random for the complexes, intermediates and saddles, with protons passing directly or by way of the other molecules. It kept only paths on which the named etchant breaks the named bond, though a water may bind the centre too, and which leave the cluster's other bonds whole. So an attack by another of the molecules, on another bond or on a capping group may be faster. Most of that search ran on a quicker network that we taught to copy the potential, which then refined the lowest. All structures are closed shells, so no path by way of radicals, or of the solid's own electrons and holes, was searched.", "structures_and_vibrations": "B3LYP-D4 in PySCF, in a C-PCM continuum of water with SMD's radii (but at least 2 Å for metals), then converged the lowest candidates, followed each saddle downhill to both its ends by relaxations in short steps, and gave the vibrations, by differences of its forces. Its basis is def2-SVP on H to F, and def2-TZVP on heavier atoms without the main groups' f functions, with diffuse functions on N, chalcogens and halogens. Every structure, vibration and energy here is from DFT or beyond. ", "energies": "Final energies are single points by PySCF, in the def2-TZVPD basis with density fitting, in SMD's continuum of water at 25 °C, with SMD18's radii for Br and I and at least 2 Å for each metal. Elements past Kr have def2's scalar-relativistic core potentials, and there is no other relativity, no spin–orbit coupling and no counterpoise correction. The second continuum is C-PCM, with 1.2 times the van der Waals radii (1.32 Å for H, and at least 2.4 Å for metals) and no surface tensions. The values in a vacuum are on the same structures. There most ions with two or more negative charges don't bind their last electrons, which only the basis holds in. CCSD(T) is a composite estimate of its basis limit in a vacuum, with ωB97M-V's solvation energy added: Hartree–Fock in quadruple zeta, MP2's correlation extrapolated from triple and quadruple zeta (both by PySCF), and Psi4's DLPNO-CCSD(T) less its local MP2 in triple zeta, with its normal cut-offs, but for a tight one on pairs and looser ones on triples. The bases are jun-cc-pV(n+d)Z for H, B to F and Al to Cl, cc-pwCVnZ for the d block, and aug-cc-pwCVnZ less its highest diffuse shell for the heavier p block, with core potentials from Cu on. The d block's outer cores and the heavier p block's d shells are correlated, and other cores are frozen. On 14 small reactions of ours, the local approximation was 0.014 eV (0.6% of their mean size) from canonical CCSD(T) on average, and at most 0.04 eV (3%), and bound every complex a little too weakly.", "charges_and_bond_orders": "Charges, Wiberg's bond orders (both in intrinsic atomic orbitals) and frontier levels are ωB97M-V's in SMD. Atoms are numbered by their lines in that point's own structure, and angles are in degrees.", "free_energies": "A free energy adds to each method's energy the zero-point and thermal terms of a rigid rotor and harmonic oscillator, with Grimme's free-rotor entropy for soft modes, at 1 mol/L. Each state is the lowest arrangement that was found for it, with no symmetry number or entropy of conformers, so values are for one bond. Changes of conformer and of hydrogen bonds, the moves of protons away from an intermediate's centre or within the reactants' and products' complexes, and a metal's uptake of water are all taken to be fast.", "barriers_and_rates": "The barrier is the largest rise in free energy along the path, from the separate reactants, their complex, or any intermediate that is reached before that rise's top. B3LYP-D4, with estimated thermal terms, judges which minima off the path are so reached. But where such a minimum seemed deep enough to raise the barrier, and its way in lay within about 30 kJ/mol of that top, ωB97M-V at 25 °C settles it for all methods. Every method's barrier is along the path that is lowest by ωB97M-V, which needn't be its own lowest. Rates are Eyring's, with no tunnelling or recrossing. The continuum is that of pure water at 25 °C at every temperature, which is a rough stand-in for a hot or concentrated bath, and its own entropy is counted in the energy. Bringing molecules together costs a gas's entropy here, so a barrier from the separate reactants probably grows too fast with temperature, by roughly 15 kJ/mol in 100 K, and these rates give no reliable activation energy."}, "known_errors": "These calculations missed their check against measurements, in every method. On 31 measured rates of molecules in water, ωB97M-V's barriers are 13 kJ/mol (17%) off on average, which is over a hundredfold in rate. It orders 49 of 53 clearly different pairs of molecules' rates rightly, but its differences are about as far off as the measured ones are large. Against 19 etch rates of Si, Ge and their compounds, each taken as one site's barrier, it's 27 kJ/mol (30%) off, and orders only 16 of 21 clear pairs rightly, so it doesn't predict selectivities. Its 22 activation energies are 30 kJ/mol (51%) too low on average. No molecule tested an oxidation, fluoride's attack on Si, or any bond of Si or Ge but Si–O, and nothing tested HfO₂, ZrO₂, a low-k film or any III–V compound but AlN. For Si–Si and Si–H bonds, ωB97M-V's barriers are 4 kJ/mol (5%) off on average against five etch rates of silicon, in baths with no oxidant. The continuum alone hydrates a small ion too weakly, so with few waters the separate reactants lie too high, by tens of kJ/mol where there are none, and the levels above them are too low. The barrier can still be much higher, with so little water to carry a proton or hydrate the group that leaves. Water's own path also runs in such a bath, so a barrier above water's doesn't mean that this etchant slows the step. In our own tests, three new searches in place of the one, with an earlier and less thorough way of following them up, moved 102 barriers by 4 kJ/mol (6%) on average, 13 of them by over 10, and by at most 26. Converging and vibrating the structures again in a triple-zeta basis on every atom moved 21 smaller cases' barriers by 1.2 kJ/mol (1.4%) on average, and by at most 4. The forces leave out the grid's response. Adding it, on a finer grid, moved 34 structures' free energies by 0.3 kJ/mol on average (0.4% of a typical barrier), and by at most 3.", "separate_reactants": {"about": "The zero of every level is the cluster alone at 1 mol/L, and the etchant together with its waters at 1 mol/L, each in the continuum.", "cluster": {"centre": "Si2", "centre's_charge": 1.56, "centre's_neighbours": [{"atoms": "Si2–Si5", "group": "SiH₃, which leaves", "length_ang": 2.341, "bond_order": 0.9, "charge": 0.3}, {"atoms": "Si2–O1", "group": "OH", "length_ang": 1.649, "bond_order": 0.74, "charge": -0.91, "hydrogen_bonds_accepted": 0, "angle_from_the_leaving_atom": 114}, {"atoms": "Si2–O3", "group": "OH", "length_ang": 1.648, "bond_order": 0.76, "charge": -0.91, "hydrogen_bonds_accepted": 0, "angle_from_the_leaving_atom": 105}, {"atoms": "Si2–O4", "group": "OH", "length_ang": 1.649, "bond_order": 0.74, "charge": -0.91, "hydrogen_bonds_accepted": 0, "angle_from_the_leaving_atom": 114}], "highest_filled_eV": -10.131, "lowest_empty_eV": 0.69}, "etchant_with_its_waters": {"molecules": "OH⁻ + H₂O", "highest_filled_eV": -9.357}}, "mechanism": "associative: the centre takes a new group, and the bond breaks afterwards", "lowest_path_found": [{"point": "the reactants' complex", "molecules": "Si₂H₅O₃⁻ + 2 H₂O", "free_energy_at_25_C_kJ_per_mol": {"ωB97M-V": -30.1, "PBE0-D3(BJ)": -33.1, "r²SCAN-D4": -37.1, "LC-ωPBE-D3(BJ)": -24.7, "CCSD(T)": -31.8, "ωB97M-V in C-PCM": -43.0}, "energy_without_thermal_terms_by_ωB97M-V_kJ_per_mol": -86.5, "centre": "Si2", "centre's_charge": 1.54, "centre's_neighbours": [{"atoms": "Si2–Si5", "group": "SiH₃, which leaves", "length_ang": 2.357, "bond_order": 0.84, "charge": 0.2}, {"atoms": "Si2–O1", "group": "OH", "length_ang": 1.678, "bond_order": 0.68, "charge": -0.93, "hydrogen_bonds_accepted": 0, "angle_from_the_leaving_atom": 108}, {"atoms": "Si2–O3", "group": "O", "length_ang": 1.586, "bond_order": 1.01, "charge": -1.15, "hydrogen_bonds_accepted": 1, "angle_from_the_leaving_atom": 111}, {"atoms": "Si2–O4", "group": "OH", "length_ang": 1.666, "bond_order": 0.69, "charge": -0.96, "hydrogen_bonds_accepted": 0, "angle_from_the_leaving_atom": 108}]}, {"point": "saddle 1", "what": "Between the two ends of its descents, Si2–O6 forms and H10 moves from O6 to O4.", "unstable_mode_per_cm": "188i", "that_mode_mostly_changes": ["Si2–O6"], "free_energy_at_25_C_kJ_per_mol": {"ωB97M-V": 15.8, "PBE0-D3(BJ)": 17.9, "r²SCAN-D4": 11.1, "LC-ωPBE-D3(BJ)": 22.3, "CCSD(T)": 19.5, "ωB97M-V in C-PCM": -1.6}, "energy_without_thermal_terms_by_ωB97M-V_kJ_per_mol": -44.3, "centre": "Si2", "centre's_charge": 1.54, "centre's_neighbours": [{"atoms": "Si2–Si5", "group": "SiH₃, which leaves", "length_ang": 2.336, "bond_order": 0.88, "charge": 0.26}, {"atoms": "Si2–O1", "group": "OH", "length_ang": 1.699, "bond_order": 0.64, "charge": -0.95, "hydrogen_bonds_accepted": 0, "angle_from_the_leaving_atom": 105}, {"atoms": "Si2–O3", "group": "OH", "length_ang": 1.656, "bond_order": 0.74, "charge": -0.93, "hydrogen_bonds_accepted": 0, "angle_from_the_leaving_atom": 116}, {"atoms": "Si2–O4", "group": "OH", "length_ang": 1.671, "bond_order": 0.71, "charge": -0.94, "hydrogen_bonds_accepted": 0, "angle_from_the_leaving_atom": 118}, {"atoms": "Si2–O6", "group": "OH", "length_ang": 2.356, "bond_order": 0.22, "charge": -0.98, "hydrogen_bonds_accepted": 1, "angle_from_the_leaving_atom": 79}]}, {"point": "intermediate 1", "what": "an adduct", "molecules": "Si₂H₇O₄⁻ + H₂O", "free_energy_at_25_C_kJ_per_mol": {"ωB97M-V": -18.2, "PBE0-D3(BJ)": -12.2, "r²SCAN-D4": -16.5, "LC-ωPBE-D3(BJ)": -11.8, "CCSD(T)": -16.7, "ωB97M-V in C-PCM": -31.1}, "energy_without_thermal_terms_by_ωB97M-V_kJ_per_mol": -76.8, "centre": "Si2", "centre's_charge": 1.55, "centre's_neighbours": [{"atoms": "Si2–Si5", "group": "SiH₃, which leaves", "length_ang": 2.367, "bond_order": 0.83, "charge": 0.21}, {"atoms": "Si2–O1", "group": "OH", "length_ang": 1.786, "bond_order": 0.54, "charge": -0.97, "hydrogen_bonds_accepted": 0, "angle_from_the_leaving_atom": 90}, {"atoms": "Si2–O3", "group": "OH", "length_ang": 1.701, "bond_order": 0.68, "charge": -0.93, "hydrogen_bonds_accepted": 0, "angle_from_the_leaving_atom": 123}, {"atoms": "Si2–O4", "group": "OH", "length_ang": 1.704, "bond_order": 0.67, "charge": -0.94, "hydrogen_bonds_accepted": 0, "angle_from_the_leaving_atom": 119}, {"atoms": "Si2–O6", "group": "OH", "length_ang": 1.802, "bond_order": 0.53, "charge": -0.91, "hydrogen_bonds_accepted": 1, "angle_from_the_leaving_atom": 89}]}, {"point": "saddle 2", "what": "Between the two ends of its descents, Si2–Si5 breaks.", "unstable_mode_per_cm": "150i", "that_mode_mostly_changes": ["Si2–Si5"], "free_energy_at_25_C_kJ_per_mol": {"ωB97M-V": -16.9, "PBE0-D3(BJ)": -11.3, "r²SCAN-D4": -13.4, "LC-ωPBE-D3(BJ)": -0.3, "CCSD(T)": -11.2, "ωB97M-V in C-PCM": -36.2}, "energy_without_thermal_terms_by_ωB97M-V_kJ_per_mol": -68.1, "centre": "Si2", "centre's_charge": 1.77, "centre's_neighbours": [{"atoms": "Si2–Si5", "group": "SiH₃, which leaves", "length_ang": 2.938, "bond_order": 0.41, "charge": -0.16}, {"atoms": "Si2–O1", "group": "OH", "length_ang": 1.67, "bond_order": 0.71, "charge": -0.92, "hydrogen_bonds_accepted": 0, "angle_from_the_leaving_atom": 85}, {"atoms": "Si2–O3", "group": "OH", "length_ang": 1.671, "bond_order": 0.71, "charge": -0.92, "hydrogen_bonds_accepted": 0, "angle_from_the_leaving_atom": 85}, {"atoms": "Si2–O4", "group": "OH", "length_ang": 1.703, "bond_order": 0.61, "charge": -0.9, "hydrogen_bonds_accepted": 1, "angle_from_the_leaving_atom": 177}, {"atoms": "Si2–O7", "group": "OH", "length_ang": 1.666, "bond_order": 0.71, "charge": -0.91, "hydrogen_bonds_accepted": 0, "angle_from_the_leaving_atom": 85}]}, {"point": "intermediate 2", "what": "an intermediate with the bond broken and a new group on the centre", "molecules": "SiH₄O₄ + SiH₃⁻ + H₂O", "free_energy_at_25_C_kJ_per_mol": {"ωB97M-V": -54.3, "PBE0-D3(BJ)": -50.6, "r²SCAN-D4": -55.9, "LC-ωPBE-D3(BJ)": -33.9, "CCSD(T)": -49.5, "ωB97M-V in C-PCM": -75.8}, "energy_without_thermal_terms_by_ωB97M-V_kJ_per_mol": -100.8, "centre": "Si2", "centre's_charge": 1.95, "centre's_neighbours": [{"atoms": "Si2–Si5", "group": "SiH₃, which leaves", "length_ang": 4.448, "bond_order": 0, "charge": -0.28}, {"atoms": "Si2–O1", "group": "OH", "length_ang": 1.634, "bond_order": 0.76, "charge": -0.94, "hydrogen_bonds_accepted": 0, "angle_from_the_leaving_atom": 40}, {"atoms": "Si2–O3", "group": "OH", "length_ang": 1.64, "bond_order": 0.74, "charge": -0.92, "hydrogen_bonds_accepted": 0, "angle_from_the_leaving_atom": 148}, {"atoms": "Si2–O4", "group": "OH", "length_ang": 1.628, "bond_order": 0.77, "charge": -0.95, "hydrogen_bonds_accepted": 0, "angle_from_the_leaving_atom": 91}, {"atoms": "Si2–O6", "group": "OH", "length_ang": 1.643, "bond_order": 0.73, "charge": -0.93, "hydrogen_bonds_accepted": 0, "angle_from_the_leaving_atom": 89}], "imaginary_modes_counted_as_real_per_cm": ["39i", "11i"]}, {"point": "saddle 3", "what": "Between the two ends of its descents, H10 moves from O4 to Si5.", "unstable_mode_per_cm": "1166i", "that_mode_mostly_changes": ["O4–H10", "Si5–H10"], "free_energy_at_25_C_kJ_per_mol": {"ωB97M-V": -39.6, "PBE0-D3(BJ)": -37.2, "r²SCAN-D4": -48.2, "LC-ωPBE-D3(BJ)": -22.5, "CCSD(T)": -33.9, "ωB97M-V in C-PCM": -53.9}, "energy_without_thermal_terms_by_ωB97M-V_kJ_per_mol": -78.4, "centre": "Si2", "centre's_charge": 1.9, "centre's_neighbours": [{"atoms": "Si2–Si5", "group": "SiH₃, which leaves", "length_ang": 4.064, "bond_order": 0, "charge": 0.01}, {"atoms": "Si2–O1", "group": "OH", "length_ang": 1.656, "bond_order": 0.72, "charge": -0.93, "hydrogen_bonds_accepted": 0, "angle_from_the_leaving_atom": 155}, {"atoms": "Si2–O3", "group": "OH", "length_ang": 1.644, "bond_order": 0.73, "charge": -0.95, "hydrogen_bonds_accepted": 0, "angle_from_the_leaving_atom": 97}, {"atoms": "Si2–O4", "group": "OH", "length_ang": 1.601, "bond_order": 0.89, "charge": -1.05, "hydrogen_bonds_accepted": 0, "angle_from_the_leaving_atom": 42}, {"atoms": "Si2–O6", "group": "OH", "length_ang": 1.663, "bond_order": 0.7, "charge": -0.94, "hydrogen_bonds_accepted": 0, "angle_from_the_leaving_atom": 80}], "other_changing_bonds": [{"atoms": "O4–H10", "length_ang": 1.246, "bond_order": 0.38}, {"atoms": "Si5–H10", "length_ang": 1.832, "bond_order": 0.56}]}, {"point": "the products' complex", "molecules": "SiH₃O₄⁻ + SiH₄ + H₂O", "free_energy_at_25_C_kJ_per_mol": {"ωB97M-V": -142.7, "PBE0-D3(BJ)": -121.8, "r²SCAN-D4": -136.3, "LC-ωPBE-D3(BJ)": -128.2, "CCSD(T)": -140.9, "ωB97M-V in C-PCM": -146.8}, "energy_without_thermal_terms_by_ωB97M-V_kJ_per_mol": -183.7, "centre": "Si2", "centre's_charge": 1.87, "centre's_neighbours": [{"atoms": "Si2–Si5", "group": "SiH₄, which leaves", "length_ang": 4.166, "bond_order": 0, "charge": 0.57}, {"atoms": "Si2–O1", "group": "OH", "length_ang": 1.664, "bond_order": 0.69, "charge": -0.94, "hydrogen_bonds_accepted": 0}, {"atoms": "Si2–O3", "group": "OH", "length_ang": 1.666, "bond_order": 0.69, "charge": -0.94, "hydrogen_bonds_accepted": 0}, {"atoms": "Si2–O4", "group": "OH", "length_ang": 1.674, "bond_order": 0.68, "charge": -0.94, "hydrogen_bonds_accepted": 0}, {"atoms": "Si2–O6", "group": "O", "length_ang": 1.576, "bond_order": 1.03, "charge": -1.15, "hydrogen_bonds_accepted": 1}]}], "barrier": {"at_25_C_kJ_per_mol": {"ωB97M-V": 45.9, "PBE0-D3(BJ)": 51.0, "r²SCAN-D4": 48.2, "LC-ωPBE-D3(BJ)": 47.0, "CCSD(T)": 51.3, "ωB97M-V in C-PCM": 41.4}, "range_over_the_methods_kJ_per_mol": 9.9, "that_range_as_percent_of_ωB97M-V's_barrier": 22, "by_ωB97M-V_it_runs": "from the reactants' complex to saddle 1", "its_parts_by_ωB97M-V_kJ_per_mol": {"energy_in_a_vacuum": 16.3, "the_continuum": 25.9, "zero_point_energy": -1.4, "thermal_enthalpy": -3.4, "minus_T_times_entropy": 8.5}, "the_same_rise_by_the_structures'_B3LYP-D4_kJ_per_mol": 58.6}, "rates": [{"celsius": 25, "barrier_by_ωB97M-V_kJ_per_mol": 45.9, "log10_of_the_rate_per_second_with_1_mol_per_L_of_etchant": {"ωB97M-V": 4.8, "PBE0-D3(BJ)": 3.9, "r²SCAN-D4": 4.3, "LC-ωPBE-D3(BJ)": 4.6, "CCSD(T)": 3.8, "ωB97M-V in C-PCM": 5.5}, "log10_of_the_dilute_rate_constant_from_the_separate_reactants_by_ωB97M-V_L_per_mol_s": "so high that the reactants' meeting would limit it"}, {"celsius": 80, "barrier_by_ωB97M-V_kJ_per_mol": 47.1, "log10_of_the_rate_per_second_with_1_mol_per_L_of_etchant": {"ωB97M-V": 5.9, "PBE0-D3(BJ)": 5.1, "r²SCAN-D4": 5.6, "LC-ωPBE-D3(BJ)": 5.7, "CCSD(T)": 5.1, "ωB97M-V in C-PCM": 6.6}}], "net_reaction": {"about": "That bond's reaction with the neutral reagent, between separate molecules in the continuum with no explicit water, each at 1 mol/L but for water, which is pure. Against eight measured equilibria, ωB97M-V's net reactions are 28 kJ/mol (109%) too favourable for the four in which HF replaces a borate's OH, and 6 (47%) off on average for the rest.", "smiles": "O + O[Si](O)(O)[SiH3] >> O[Si](O)(O)O + [SiH4]", "free_energy_at_25_C_kJ_per_mol": {"ωB97M-V": -129.6, "PBE0-D3(BJ)": -109.9, "r²SCAN-D4": -124.5, "LC-ωPBE-D3(BJ)": -115.9, "CCSD(T)": -125.7, "ωB97M-V in C-PCM": -133.7}, "energy_without_thermal_terms_by_ωB97M-V_kJ_per_mol": -115.5}, "starts_in_the_search": 10775, "series": ["Si–SiH₃, with OH or SiH₃ on the centre, in which what changes is the number of SiH₃ groups on the centre", "Si–SiH₃, with H or OH on the centre, in which what changes is the number of OH groups on the centre", "Si–SiH₃, with OH or F on the centre, in which what changes is the number of F groups on the centre", "M(OH)₃–M′H₃, in which what changes is the elements M and M′", "Si(OH)₃ bound to a larger piece of Si or SiGe, in which what changes is the group that leaves", "Si(OH)₃ bound to a substituted Si, in which what changes is the group that leaves", "Si(OH)₃ bound to a dopant, in which what changes is the group that leaves", "Si(OH)₃–SiH₃ with each etchant"], "structures_ang": {"the separate cluster": ["O -1.732 -1.015 0.006", "Si -0.203 -0.495 -0.323", "O 0.936 -1.598 0.124", "O -0.298 -0.325 -1.960", "Si 0.374 1.481 0.791", "H -1.951 -1.254 0.920", "H 0.886 -2.505 -0.220", "H 0.492 -0.037 -2.441", "H 0.319 1.281 2.263", "H -0.574 2.564 0.421", "H 1.750 1.904 0.418"], "the reactants' complex": ["O 1.022 -2.661 0.504", "Si 0.310 -1.171 0.207", "O -0.614 -0.631 1.378", "O 1.680 -0.273 -0.092", "Si -0.911 -1.327 -1.803", "O -1.072 1.922 1.445", "O 1.101 2.433 -0.108", "H 0.416 -3.375 0.752", "H -0.916 0.914 1.454", "H 1.754 2.955 0.382", "H -2.077 -2.252 -1.688", "H -1.469 -0.001 -2.204", "H -0.105 -1.811 -2.964", "H 0.316 2.364 0.496", "H -0.975 2.208 2.365", "H 1.541 0.705 -0.123"], "saddle 1": ["O 2.583 -0.828 -0.135", "Si 1.064 -0.068 -0.180", "O 0.465 -1.004 -1.407", "O 1.566 1.480 -0.557", "Si 0.159 -0.439 1.942", "O -0.982 1.084 -0.374", "O -2.299 -0.625 -1.683", "H 3.215 -0.445 0.489", "H -0.495 -0.929 -1.602", "H 0.751 2.013 -0.626", "H 1.089 -1.140 2.879", "H -0.233 0.832 2.612", "H -1.065 -1.284 1.852", "H -1.367 1.436 0.442", "H -2.559 -0.227 -2.527", "H -1.890 0.145 -1.125"], "intermediate 1": ["O 1.632 -1.412 1.190", "Si 0.891 -0.067 0.278", "O 2.397 0.212 -0.463", "O 0.532 0.748 1.730", "Si -0.716 -1.554 -0.620", "O 0.196 1.253 -0.732", "O -2.323 2.091 -0.278", "H 1.049 -1.778 1.869", "H 3.085 -0.367 -0.104", "H 0.036 1.565 1.576", "H -1.275 -2.475 0.419", "H -1.903 -0.954 -1.304", "H -0.090 -2.458 -1.636", "H 0.778 2.024 -0.819", "H -2.891 1.402 -0.653", "H -1.396 1.771 -0.454"], "saddle 2": ["O -1.284 -1.388 0.904", "Si -0.031 -0.496 0.253", "O 0.641 0.707 1.198", "O 1.185 -1.655 0.534", "Si -2.102 1.495 -0.362", "O 3.673 -1.231 -0.539", "O 0.240 -0.505 -1.391", "H -2.135 -0.926 0.894", "H 0.111 1.517 1.230", "H 1.295 -1.917 1.458", "H -3.537 1.169 0.004", "H -1.980 2.870 0.267", "H -2.288 1.889 -1.815", "H 3.768 -0.269 -0.605", "H -0.330 0.105 -1.879", "H 2.774 -1.364 -0.151"], "intermediate 2": ["O -0.742 -0.995 -0.575", "Si 0.790 -1.555 -0.670", "O 0.729 -3.148 -1.053", "O 1.615 -1.328 0.716", "Si -1.429 2.250 -0.051", "O 1.661 -0.833 -1.861", "O 0.644 0.713 2.169", "H -0.882 -0.043 -0.295", "H 0.214 -3.740 -0.485", "H 1.301 -0.595 1.313", "H -2.370 3.002 0.881", "H -2.345 2.201 -1.267", "H -0.577 3.434 -0.489", "H 1.304 -0.852 -2.762", "H 0.100 0.412 2.915", "H -0.013 1.077 1.513"], "saddle 3": ["O -2.888 0.723 -1.645", "Si -1.511 0.480 -0.758", "O -1.875 -0.934 -0.001", "O -0.179 0.476 -1.645", "Si 2.503 0.349 -0.140", "O -1.340 1.685 0.376", "O 0.070 -1.862 1.689", "H -2.897 1.495 -2.229", "H -1.182 -1.297 0.604", "H 0.915 0.440 -1.049", "H 3.720 -0.245 -0.813", "H 3.077 1.624 0.435", "H 2.453 -0.507 1.117", "H -2.044 1.765 1.036", "H 0.898 -1.392 1.478", "H 0.278 -2.798 1.544"], "the products' complex": ["O 2.117 2.483 0.750", "Si 1.169 1.126 0.580", "O 1.786 0.243 1.851", "O 1.693 0.414 -0.841", "Si -1.199 -2.273 0.140", "O -0.393 1.338 0.600", "O -1.763 1.365 -1.630", "H -1.222 1.337 -0.776", "H 1.322 -0.582 2.052", "H 0.997 0.016 -1.383", "H -1.483 -3.715 -0.070", "H -2.431 -1.593 0.606", "H -0.132 -2.132 1.161", "H 1.982 3.177 0.088", "H -1.699 0.469 -1.992", "H -0.746 -1.672 -1.138"]}, "run_times": ["search by a learned potential (OrbMol-v2) plus a model of solvation, 2 runs (11 to 16 atoms): 36 to 1,065 s each on 16 vCPUs (AMD EPYC).", "convergence of saddles, with the descents to their ends, by B3LYP-D4 in C-PCM water, in PySCF, 3 runs (16 atoms): 356 to 514 s each on 4 vCPUs (AMD EPYC).", "relaxation of the lowest candidates by B3LYP-D4 in C-PCM water, in PySCF, 9 runs (3 to 16 atoms): 15 to 281 s each on 4 vCPUs (AMD EPYC).", "vibrations by B3LYP-D4 in C-PCM water, in PySCF, 7 runs (16 atoms): 113 to 234 s each on 16 vCPUs (AMD EPYC).", "vibrations by B3LYP-D4 in C-PCM water, in PySCF, 5 runs (3 to 11 atoms): 7 to 167 s each on 4 vCPUs (AMD EPYC).", "search by a learned potential (OrbMol-v2) plus a model of solvation, 4 runs (3 to 9 atoms): 10 to 234 s each on 4 vCPUs (AMD EPYC).", "def2-TZVPD single points in PySCF, in four functionals in SMD water, and in ωB97M-V also in C-PCM and a vacuum, 12 runs (3 to 16 atoms): 18 to 307 s each on 4 vCPUs (AMD EPYC, Intel Xeon)."]}